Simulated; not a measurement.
{"formula": "Na2NpF8", "space_group": "I4/mmm", "property": "orbital make-up of the electronic states", "method": {"name": "r²SCAN+U (U = 1 eV on Np), with Löwdin's projections of the states", "program": "dft", "known_error": "We haven't tested it with a U on an f shell, and without a U another choice of orbitals often changes a share by 10 to 60% of itself, and typically moves a centre by 0.1 eV, or by 0.3 for an early metal's d and 0.7 for a metal's p."}, "notes": ["The DFT code projects the states on free atoms' orbitals, made orthogonal by Löwdin's method, and our own script averages over energy, so counts and shares are approximate.", "A shell's centre is the mean energy of the middle 80% of its filled states, over all its element's atoms, and its marks are the means around their 10% and 90% points. Its count includes its share of the bonds, so a formally empty shell has one too.", "What a shell has below the lowest energy that is counted, as in the 2s bands of N, O and F, is left out, so its count can be short.", "Energies are from the valence-band top, and states are counted down to −12 eV. A shell may have gaps between its marks, so its centre is a mean and needn't be a level. Weight in a distant band can pull a mark far out, and the centre too.", "The U lowers the filled states of the shell that it acts on and raises the empty ones, so these figures depend on its size.", "In reality the 5f states of Np are much changed by spin–orbit coupling and by correlation, which are left out, so their figures are only a rough guide.", "The shares of the highest filled and the lowest empty state are means over any states that are degenerate with them. Those within 0.3 eV can differ, since a flatter band nearby can outweigh that state.", "The rest of the states lies in shells that aren't named, such as most elements' outer s, or in no orbital, as between the atoms. Most metals' empty p shells aren't projected on, so their neighbours' counts and shares take in part of that weight.", "The d shell of Np is wide enough to take in part of the neighbours' states, so its weight in the filled states can be too high.", "The remaining notes are on the crystal's structure and ground state.", "The ground state's moments on neptunium are the spins alone, without the orbital moments that spin–orbit coupling brings. The real moments on neptunium, and their order, may be quite different, or they may vanish.", "With spin–orbit coupling a gap in r²SCAN+U is usually too narrow, so it needn't be nearer the real one than the gap without.", "r²SCAN+U can choose the wrong magnetic order, or give one to a crystal that really has none."], "caution": "The crystal's structure or ground state is in some doubt; see the notes after the results.", "values": {"filled_shells": {"Np 6d": {"electrons_per_atom": 1.3, "centre_eV": -3.78, "lower_mark_eV": -4.0, "upper_mark_eV": -3.4}, "Np 5f": {"electrons_per_atom": 3.2, "centre_eV": -2.11, "lower_mark_eV": -3.5, "upper_mark_eV": -0.1}, "F 2p": {"electrons_per_atom": 5.4, "centre_eV": -2.3, "lower_mark_eV": -3.8, "upper_mark_eV": -1.0}}, "shares_within_0.3_eV_of_the_valence_band_top_percent": {"Np 5f": 73, "F 2p": 25, "the rest": 2}, "shares_within_0.3_eV_of_the_conduction_band_bottom_percent": {"Np 5f": 81, "F 2p": 17, "the rest": 2}, "shares_of_the_highest_filled_state_percent": {"Np 5f": 71, "F 2p": 28, "the rest": 1}, "shares_of_the_lowest_empty_state_percent": {"Np 5f": 79, "F 2p": 17, "the rest": 4}, "other_spins_edge_below_the_valence_band_top_eV": 0.68, "other_spins_edge_above_the_conduction_band_bottom_eV": 0.84, "top_and_bottom_have_opposite_spins": false}, "structure": {"cell": {"a": 5.503, "c": 10.393}, "sites": [["Na", "4d", 0, 0.5, 0.25], ["Np", "2a", 0, 0, 0], ["F", "16m", 0.2209, 0.2209, 0.1183]], "relaxed_in": "r²SCAN+U (U = 1 eV on Np)", "starting_structure": "a guess, made by putting other elements into another crystal's structure, and relaxing or resizing it with learned potentials"}, "ground_state": {"method": "r²SCAN+U", "program": "dft", "energy_above_hull_meV_per_atom": 30, "magnetic_order": "ferromagnetic", "kind_of_order_is_decided_in_this_method": false}, "notes_on_the_results": {"notes": ["The remaining notes are on the crystal's structure and ground state.", "The magnetic order is undecided, since the lowest states are too close to rank with confidence.", "The gap depends on the order: in r²SCAN+U and on the same k-points, another state, with opposed spins and no net moment, has a gap that is 0.11 eV wider.", "The electrons with a U may settle in several states, and this is the lowest that a search found in this cell."]}, "run_times": {"this_property": ["r²SCAN+U single point with density of states (11 atoms, 5×5×5 k-mesh, 12×12×12 k-mesh for the density of states, spin-polarised): 11 s on 16 vCPUs (AMD EPYC)."]}}